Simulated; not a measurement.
{"formula": "Bi2Se2S", "space_group": "Pnma", "property": "self-trapping of a carrier as a small polaron", "of": {"carrier": "hole"}, "method": {"name": "r²SCAN+rVV10 supercell at one k-point, searched from several distortions in PBEsol, with the carrier's self-interaction avoided by taking its energy from an orbital of the distorted, neutral cell and its forces from a run with a twentieth of it, and corrected for the cell's size", "program": "VASP 6.6.1, with our DFT code for the permittivities, and pydefect 0.10.1 for the correction", "known_error": "In 34 cases in oxides and halides, of which only three were free holes, it agreed with measurement on whether a carrier traps itself."}, "notes": ["A starting distortion around a single atom was calculated for Se, S and Bi.", "Only a few of the crystal's bonds and sites were distorted, so a trap elsewhere isn't ruled out.", "The values leave out spin–orbit coupling.", "The remaining notes are on the crystal's structure and ground state.", "Without spin–orbit coupling, the gap in r²SCAN+rVV10 of a compound of Pb, Bi or Po can be far wider than the real one, as it is in PbTe and Bi₂Te₃.", "With spin–orbit coupling a gap in r²SCAN+rVV10 is usually too narrow, so it needn't be nearer the real one than the gap without."], "caution": "The crystal's structure or ground state is in some doubt; see the notes after the results.", "values": {"trapping_energy_eV": 0.0}, "structure": {"cell": {"a": 11.651, "b": 4.084, "c": 11.366}, "sites": [["Bi", "4c", 0.0131, 0.25, 0.1656], ["Bi", "4c", 0.3387, 0.25, 0.9627], ["Se", "4c", 0.0526, 0.25, 0.6337], ["Se", "4c", 0.2217, 0.25, 0.2994], ["S", "4c", 0.3815, 0.25, 0.5546]], "relaxed_in": "r²SCAN+rVV10", "starting_structure": "a calculated one from the Materials Project"}, "ground_state": {"method": "r²SCAN+rVV10", "program": "our DFT code", "energy_above_hull_meV_per_atom": 9, "magnetic_order": "none"}, "notes_on_the_results": {"notes": ["The supercell has 60 atoms, and its images lie 11.4 Å apart. In that cell, at one mean-value k-point, away from Γ, VASP relaxed six starting distortions with PBEsol, and then with r²SCAN+rVV10 the lowest that stayed localised and the likeliest that didn't. In r²SCAN+rVV10, at that k-point, the undistorted cell's highest filled orbital is 58% on Se, 22% on Bi and 20% on S, counting only what lies within spheres about the atoms.", "No self-trapped hole was found. Held on a pair of S that were 3.61 Å apart, it costs 0.32 eV more than a free hole at the valence-band top, and is on the verge of spreading out. So the trapping energy is given as 0. A large polaron, wider than the cell, isn't ruled out.", "The remaining notes are on the crystal's structure and ground state.", "The crystal lies 9 meV per atom above another structure of this formula, one built by analogy with a form of Bi₂Te₂S, in space group R-3m.", "The ground state's band edges weren't searched for again with spin–orbit coupling, so its gap with that may be too wide."]}, "run_times": {"this_property": ["Our DFT code, r²SCAN single point, 2 runs (20 atoms): 18 s (20 k-points) and 24 s (84 k-points) on 4 vCPUs.", "Our DFT code, r²SCAN single point with band energies, 3 runs (20 atoms, 20 k-points): from 26 s (bands at 24 k-points) to 33 s (bands at 18 k-points) on 4 vCPUs (Intel Xeon), summing to 91 s.", "Our DFT code, r²SCAN DFPT Γ-point phonons, permittivity and Born charges with their ground state (20 atoms, 40 k-points, further k-points of its own for the field's response): 3.8 min on 16 vCPUs (AMD EPYC).", "pydefect, finite-size charge corrections, 3 runs: 4 to 6 s each on 4 vCPUs (AMD EPYC), summing to 15 s."]}}